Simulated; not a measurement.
{"formula": "C4H6MnO6", "space_group": "P2_12_12_1", "property": "Bader charges", "method": {"name": "r²SCAN+U+rVV10 (U = 1.7 eV on Mn), with Bader's analysis of the density", "program": "our DFT code", "known_error": "In our tests on over 100 crystals, our DFT code's and VASP's mean charges of an element differed by 0.01 e in the median, and by about 0.3 e at most, in perchlorates, where our DFT code's match a calculation with all the electrons."}, "notes": ["Sites are numbered by element in the order of the structure's list, and are given only where an element's atoms differ by 0.05 e or more.", "A Bader charge is not an oxidation state: in a salt it's usually smaller, and in an alloy it also counts how the atoms share the space.", "Our own script averages the atoms' charges, and gives any maximum of the density on a bond between two like atoms of a non-metal or metalloid to those atoms.", "The remaining notes are on the crystal's structure and ground state.", "In our tests on oxides of divalent Mn or Ni, the gap in r²SCAN with a U was mostly too narrow, by up to 1.8 eV.", "r²SCAN+U+rVV10 can choose the wrong magnetic order, or give one to a crystal that really has none."], "values": {"mean_charges_e": {"Mn": 1.61, "H": 0.36, "C": 0.98, "O": -1.28}, "charges_of_unlike_sites_e": {"H1": 0.64, "H2": 0.64, "H3": 0.06, "H4": 0.09, "H5": 0.07, "H6": 0.65, "C1": 0.52, "C2": 1.71, "C3": 1.72, "C4": -0.03, "O1": -1.28, "O2": -1.31, "O3": -1.3, "O4": -1.22, "O5": -1.3, "O6": -1.28}, "mean_basin_volumes_Å3": {"Mn": 10.3, "H": 4.0, "C": 6.2, "O": 15.8}}, "structure": {"cell": {"a": 7.971, "b": 9.051, "c": 8.785}, "sites": [["Mn", "4a", 0.1054, 0.0696, 0.3877], ["H", "4a", 0.0024, 0.3381, 0.5318], ["H", "4a", 0.0352, 0.3567, 0.3566], ["H", "4a", 0.1039, 0.2144, 0.7698], ["H", "4a", 0.1357, 0.2475, 0.9652], ["H", "4a", 0.1527, 0.4965, 0.7323], ["H", "4a", 0.23, 0.5847, 0.9561], ["C", "4a", 0.0931, 0.4451, 0.8316], ["C", "4a", 0.0944, 0.9406, 0.6998], ["C", "4a", 0.1497, 0.7187, 0.3206], ["C", "4a", 0.1635, 0.2894, 0.851], ["O", "4a", 0.0829, 0.3135, 0.4498], ["O", "4a", 0.0776, 0.8427, 0.3258], ["O", "4a", 0.075, 0.6013, 0.2853], ["O", "4a", 0.1214, 0.5333, 0.9625], ["O", "4a", 0.1393, 0.8811, 0.8244], ["O", "4a", 0.1951, 0.9963, 0.6071]], "relaxed_in": "r²SCAN+U+rVV10 (U = 1.7 eV on Mn)", "starting_structure": "a measured one from the Crystallography Open Database"}, "ground_state": {"method": "r²SCAN+U+rVV10", "program": "our DFT code", "energy_above_hull_meV_per_atom": 117, "magnetic_order": "antiferromagnetic"}, "notes_on_the_results": {"notes": ["The basins leave out 3% of the cell, where the density is under 0.001 electrons per bohr³."]}, "run_times": {"this_property": ["Our DFT code, r²SCAN+U+rVV10 single point with Bader charges (68 atoms, 72 k-points, spin-polarised): 3.0 min on 16 vCPUs (AMD EPYC)."]}}